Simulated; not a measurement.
{"material": "amorphous Ti₀.₈Ta₀.₂O₂.₁ on InSb", "family": "amorphous insulators on silicon, germanium and other cubic channels", "design": {"channel": "InSb", "host": "Ti", "guest": "Ta", "share": 0.2, "nitrogen": 0}, "what": "one cell of amorphous Ti₀.₈Ta₀.₂O₂.₁", "formula": "Ta6Ti24O63", "method": "Quenched from the melt with the learned potential PET-MAD, which also gave the vibrations, and relaxed with its cell in r²SCAN (our DFT code). The gap with vibrations is from one snapshot, so its difference from the gap at rest is noisy. A gap is at Γ. It passes over one filled level for every 20 anions, and up to as many empty ones that are spread over fewer than ten atoms. The number of empty levels that are passed over is 0 in r²SCAN, 0 in HSE06, and in dielectric-dependent PBE0 0 at rest and 3 in the snapshot. So those four gaps may not all end on the same level. With no empty level passed over in each, and the same filled ones, the gaps would be 3.51, 4.72, 5.22 and 4.60 eV. Our DFT code is version 0.2.0, and VASP is version 6.6.1, in our patched build r10. PET-MAD gives forces in two ways, as the gradient of its energy and by a quicker direct prediction, which needn't agree with it. This cell was quenched with the gradient, and the glasses in the method's own check against measurements with the direct forces. The optical permittivity is from r²SCAN in VASP.", "check_against_measurements": {"summary": "This method failed its check, against internal photoemission from one group on 12 channels and photoemission from seven groups on silicon. Between channels, a change in the insulator's conduction edge over the channel's valence edge was 0.68 eV off (root mean square), where 0.5 was allowed and predicting no change gives 0.70. A change of insulator was 0.69 eV off for electrons, against 0.64, and 0.87 for holes, against 0.92. Without silica, both were about twice as far off as predicting no change. Against internal photoemission, the conduction edges of insulators other than silica lay 0.5 eV too low on silicon, on average, and 0.5 eV too high on germanium. Barriers for holes were 0.7 eV too high on average, and Al₂O₃'s and HfO₂'s on silicon 0.9 to 2.3 eV too high. Nine of the alloy channels weren't compared, SiGe among them. The channel's gap, which the barrier for electrons subtracts, is unchecked, as are the density, the permittivity and the bonds.", "properties": {}}, "caveats": ["By our own rule, a cell is partly crystallised if its cations' strongest Bragg peak is over half a perfect crystal's. Glassy ones have 0.15 to 0.4 of it, and some lie between.", "The hybrid's gaps of these glasses can miss those of real films by about 2 eV either way. Silica's is 9.9 eV against a measured 8.9 (Afanas'ev and Stesmans, 2000)."], "quench_ps": 14.1, "partly_crystallised": false, "density_g_cm3": 4.251, "optical_permittivity_zz": 4.487, "gap_ev": {"r2scan": 3.514, "hse06": 4.715, "dielectric_dependent_pbe0": 5.221, "dielectric_dependent_pbe0_with_vibrations": 4.944}, "cations": {"Ta": {"anions_around": 6.167, "median_bond_angstrom": 1.959}, "Ti": {"anions_around": 5.208, "median_bond_angstrom": 1.922}}, "largest_force_left_ev_angstrom": 0.057, "structure_from_learned_potential": {"lattice_angstrom": [[10.857, 0.0, 0.0], [0.0, 10.857, 0.0], [0.0, 0.0, 10.857]], "sites_fractional": [["Ti", 0.401, 0.8088, 0.5004], ["Ti", 0.5517, 0.1641, 0.7888], ["O", 0.45, 0.7563, 0.3511], ["Ta", 0.6141, 0.3403, 0.4879], ["O", 0.2357, 0.1953, 0.6127], ["O", 0.7752, 0.9459, 0.7068], ["O", 0.2881, 0.3585, 0.003], ["Ti", 0.4259, 0.8943, 0.8146], ["O", 0.5963, 0.539, 0.7732], ["O", 0.7325, 0.2056, 0.4728], ["O", 0.8314, 0.065, 0.272], ["O", 0.7137, 0.7316, 0.7009], ["Ti", 0.4377, 0.5844, 0.7791], ["O", 0.3448, 0.4716, 0.677], ["O", 0.9387, 0.126, 0.6245], ["O", 0.6059, 0.6366, 0.1767], ["O", 0.2758, 0.6873, 0.5323], ["O", 0.2139, 0.1281, 0.9888], ["O", 0.86, 0.9219, 0.4998], ["O", 0.7312, 0.1753, 0.0635], ["Ta", 0.9045, 0.9173, 0.3348], ["O", 0.8221, 0.7295, 0.9198], ["Ti", 0.3443, 0.4965, 0.0756], ["O", 0.73, 0.1748, 0.7969], ["Ti", 0.7521, 0.2953, 0.9557], ["O", 0.3423, 0.909, 0.9739], ["Ti", 0.1821, 0.9752, 0.9033], ["O", 0.0994, 0.3334, 0.1579], ["O", 0.213, 0.5937, 0.1159], ["O", 0.2039, 0.4139, 0.4841], ["Ta", 0.8913, 0.262, 0.5237], ["Ti", 0.4197, 0.3064, 0.2787], ["Ti", 0.0662, 0.5224, 0.1294], ["Ti", 0.6708, 0.4822, 0.1926], ["O", 0.792, 0.4095, 0.55], ["O", 0.0012, 0.2711, 0.3962], ["Ti", 0.7272, 0.8243, 0.5435], ["O", 0.4377, 0.2958, 0.4571], ["O", 0.5623, 0.8495, 0.5429], ["Ti", 0.4402, 0.2656, 0.9967], ["Ti", 0.3677, 0.3015, 0.6405], ["Ti", 0.0959, 0.1925, 0.7007], ["O", 0.9915, 0.1285, 0.0787], ["O", 0.417, 0.7444, 0.7264], ["O", 0.4899, 0.4024, 0.1156], ["Ti", 0.8596, 0.0645, 0.7851], ["O", 0.5087, 0.0165, 0.7288], ["O", 0.5947, 0.362, 0.3107], ["O", 0.067, 0.9809, 0.3485], ["O", 0.7884, 0.6577, 0.5105], ["O", 0.0472, 0.5016, 0.3026], ["Ti", 0.0072, 0.439, 0.8041], ["Ti", 0.228, 0.0315, 0.3472], ["O", 0.2958, 0.9797, 0.2091], ["O", 0.1368, 0.2991, 0.8234], ["O", 0.0042, 0.3401, 0.6475], ["O", 0.794, 0.5134, 0.298], ["O", 0.0228, 0.5879, 0.5233], ["O", 0.9197, 0.2721, 0.9026], ["Ta", 0.09, 0.2545, 0.9996], ["O", 0.8294, 0.9737, 0.9308], ["Ti", 0.5843, 0.7844, 0.2554], ["Ti", 0.9404, 0.7881, 0.0198], ["O", 0.0467, 0.0672, 0.8147], ["O", 0.0453, 0.4481, 0.9708], ["O", 0.5911, 0.5037, 0.5424], ["O", 0.9542, 0.744, 0.3316], ["O", 0.1182, 0.5516, 0.7472], ["O", 0.488, 0.102, 0.9539], ["O", 0.9646, 0.6477, 0.1024], ["O", 0.8807, 0.885, 0.1467], ["O", 0.0802, 0.8522, 0.954], ["Ti", 0.4201, 0.006, 0.0948], ["Ta", 0.1787, 0.5556, 0.5813], ["Ta", 0.7276, 0.5585, 0.6555], ["O", 0.5495, 0.2678, 0.6425], ["O", 0.2489, 0.2039, 0.3324], ["O", 0.3068, 0.4233, 0.2586], ["O", 0.2658, 0.9495, 0.765], ["O", 0.3182, 0.9484, 0.4646], ["O", 0.7532, 0.4291, 0.0574], ["O", 0.5816, 0.3117, 0.9108], ["Ti", 0.7259, 0.8399, 0.843], ["Ti", 0.917, 0.5985, 0.386], ["O", 0.3908, 0.2483, 0.7978], ["Ti", 0.1482, 0.3491, 0.3327], ["O", 0.8519, 0.5012, 0.7659], ["Ti", 0.8466, 0.0585, 0.1044], ["O", 0.5434, 0.9172, 0.1572], ["O", 0.4289, 0.1821, 0.1575], ["O", 0.3989, 0.579, 0.938], ["O", 0.715, 0.8286, 0.3495], ["O", 0.5743, 0.8453, 0.8979]]}, "structure_after_r2scan": {"lattice_angstrom": [[10.417, -0.379, -0.053], [-0.379, 10.795, -0.201], [-0.053, -0.201, 11.282]], "sites_fractional": [["Ti", 0.4017, 0.8196, 0.4796], ["Ti", 0.5361, 0.1635, 0.7842], ["O", 0.4387, 0.7578, 0.3374], ["Ta", 0.6198, 0.3317, 0.4857], ["O", 0.2215, 0.1968, 0.5924], ["O", 0.7817, 0.9468, 0.718], ["O", 0.2904, 0.3579, 0.019], ["Ti", 0.4187, 0.8922, 0.8219], ["O", 0.5991, 0.5291, 0.7671], ["O", 0.7383, 0.2011, 0.4778], ["O", 0.8209, 0.066, 0.2646], ["O", 0.7247, 0.7286, 0.7208], ["Ti", 0.4379, 0.5734, 0.7883], ["O", 0.3439, 0.4647, 0.6724], ["O", 0.9333, 0.1435, 0.6386], ["O", 0.5514, 0.6014, 0.1649], ["O", 0.2876, 0.6955, 0.5375], ["O", 0.2274, 0.138, 0.979], ["O", 0.8331, 0.9317, 0.4874], ["O", 0.7304, 0.1755, 0.0646], ["Ta", 0.8815, 0.919, 0.3278], ["O", 0.7956, 0.7317, 0.9532], ["Ti", 0.3843, 0.507, 0.0912], ["O", 0.7225, 0.1821, 0.8032], ["Ti", 0.7463, 0.2914, 0.9607], ["O", 0.3165, 0.8936, 0.9693], ["Ti", 0.1738, 0.9764, 0.8941], ["O", 0.0943, 0.3472, 0.1567], ["O", 0.2462, 0.5953, 0.1288], ["O", 0.2104, 0.4273, 0.4734], ["Ta", 0.9032, 0.2711, 0.528], ["Ti", 0.4176, 0.2929, 0.2775], ["Ti", 0.0839, 0.5301, 0.1339], ["Ti", 0.6632, 0.469, 0.1921], ["O", 0.8082, 0.4181, 0.5417], ["O", 0.0053, 0.2723, 0.3976], ["Ti", 0.7334, 0.8307, 0.58], ["O", 0.4364, 0.2842, 0.453], ["O", 0.567, 0.8363, 0.542], ["Ti", 0.421, 0.2425, 0.0053], ["Ti", 0.3706, 0.298, 0.626], ["Ti", 0.1022, 0.2032, 0.7045], ["O", 0.0052, 0.1348, 0.079], ["O", 0.4119, 0.7311, 0.7547], ["O", 0.4986, 0.374, 0.1245], ["Ti", 0.8598, 0.0821, 0.7981], ["O", 0.5078, 0.0059, 0.7275], ["O", 0.6045, 0.3477, 0.3138], ["O", 0.0555, 0.9916, 0.3543], ["O", 0.7946, 0.6726, 0.5252], ["O", 0.0509, 0.5113, 0.3026], ["Ti", 0.0256, 0.4528, 0.808], ["Ti", 0.223, 0.0325, 0.3373], ["O", 0.2718, 0.965, 0.1996], ["O", 0.1448, 0.3155, 0.8277], ["O", 0.0278, 0.3579, 0.6484], ["O", 0.7809, 0.5369, 0.2982], ["O", 0.0288, 0.5923, 0.5257], ["O", 0.9215, 0.2657, 0.9079], ["Ta", 0.1022, 0.2687, 0.9989], ["O", 0.8246, 0.9881, 0.9353], ["Ti", 0.565, 0.768, 0.2289], ["Ti", 0.942, 0.782, 0.0299], ["O", 0.0485, 0.0771, 0.8136], ["O", 0.0573, 0.4606, 0.9733], ["O", 0.5979, 0.4947, 0.5443], ["O", 0.9572, 0.7543, 0.34], ["O", 0.1362, 0.5705, 0.7513], ["O", 0.4669, 0.0837, 0.9423], ["O", 0.981, 0.6522, 0.112], ["O", 0.9032, 0.8968, 0.1437], ["O", 0.0585, 0.8491, 0.9292], ["Ti", 0.4019, 0.9897, 0.0906], ["Ta", 0.186, 0.5583, 0.5848], ["Ta", 0.7374, 0.5593, 0.6572], ["O", 0.5531, 0.2607, 0.6366], ["O", 0.2456, 0.2054, 0.3163], ["O", 0.323, 0.4225, 0.2653], ["O", 0.2581, 0.9444, 0.7638], ["O", 0.3246, 0.9599, 0.4477], ["O", 0.7559, 0.4294, 0.0648], ["O", 0.566, 0.299, 0.9171], ["Ti", 0.728, 0.8429, 0.8586], ["Ti", 0.9192, 0.608, 0.3903], ["O", 0.3752, 0.2336, 0.773], ["Ti", 0.1493, 0.362, 0.3278], ["O", 0.8634, 0.503, 0.7632], ["Ti", 0.8515, 0.0634, 0.1041], ["O", 0.5275, 0.9007, 0.1425], ["O", 0.4261, 0.1611, 0.1547], ["O", 0.4156, 0.5621, 0.9448], ["O", 0.7131, 0.8144, 0.2953], ["O", 0.5719, 0.8533, 0.9048]]}, "run_times": ["r²SCAN and HSE06 on the channel's crystal in our DFT code (8 atoms): 59 s on 16 vCPUs (AMD EPYC).", "melt and quench of the insulator on the channel with PET-MAD, 10 runs (286 atoms): 699 to 1,769 s each on 16 vCPUs (AMD EPYC, Intel Xeon).", "r²SCAN relaxation of the stack in our DFT code, 10 runs (286 atoms): 529 to 2,100 s each on 16 vCPUs (AMD EPYC, Intel Xeon).", "melt, quench and vibrations of the glass with PET-MAD, on its energy's gradient, 6 runs (93 atoms): 1,934 to 2,154 s each on 4 vCPUs (Intel Xeon).", "r²SCAN relaxation of the glass in our DFT code, 6 runs (93 atoms): 143 to 444 s each on 16 vCPUs (AMD EPYC, Intel Xeon).", "levels of the glass in our DFT code, once with HSE06 and twice with dielectric-dependent PBE0, 6 runs (93 atoms): 207 to 388 s each on 16 vCPUs (AMD EPYC, Intel Xeon)."]}